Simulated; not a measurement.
{"material": "A free film of rutile (P4₂/mnm) TiO2 with (100) faces, 6 layers of cations thick, in a 2×2 cell, at its crystal's own lattice, with 3 × (NH3 taken up) on each face of the cell", "series": ["A free film of rutile (P4₂/mnm) TiO2 with (100) faces, 6 layers of cations thick, in a 2×2 cell, at its crystal's own lattice, with both faces ended alike. What changes is the ending.", "A free film of rutile (P4₂/mnm) TiO2 with (100) faces, 6 layers of cations thick, in a 2×2 cell, at its crystal's own lattice, with n × (NH3 taken up) on each face of the cell. What changes is the number n."], "method": "Plane-wave PAW DFT in VASP 6.6.1, with static nuclei and a 600 eV cutoff, on a neutral periodic film of Ti24O48H18N6 with 14 Å of vacuum and a dipole correction. It was cut from the crystal's r²SCAN+rVV10 structure (indexed on a cell of 4.584, 4.584 and 2.951 Å at 90.0°, 90.0° and 90.0°), with a face of 5.901 × 9.168 Å at 90.0°. Energies are on a 2×1 k-mesh that is shifted off Γ. Levels are on a 2×2 one with Γ, which can miss a band's edge, and so are HSE06's energies, as differences from r²SCAN+rVV10's. One-shot HSE06 is HSE06's energy and levels on r²SCAN+rVV10's orbitals, without self-consistency. There is no vibrational energy, substrate or electrode. The learned potential PET-MAD, with an electrostatic term of ours, relaxed 753 arrangements of a face on 1 cut of the crystal, with the inside held, and then 40 whole films. With its steps, r²SCAN+rVV10 relaxed 4 structures, and this is the lowest that keeps the phase. The others ended +1.32, +1.37 and +1.37 eV from it. No larger cell was searched, and no other phase unless the film fell into it. Its cations were cut only as they can be in the face's smallest cell. Every atom was free, with no symmetry. The other functionals' values are single points on that structure and on its crystal's. By our own marks, a film keeps its phase if at most a twentieth of its middle layers' bonds break, as few are new, and as vectors they lie within 0.35 Å of the crystal's on average. A bond that moves by over 1.2 Å counts as broken.", "known_errors": ["r²SCAN+rVV10's adsorption energies of water, with no vibrations, against 10 heats measured on oxides' powders: 39% off on average (our mark is 25%), and 10 are too large in size; the changes between them are 59% off (mark 50%), and 26 of 33 go the right way. This missed our marks.", "r²SCAN+rVV10's adsorption energies of water and ammonia, with no vibrations, against 6 from thermal desorption off single faces of TiO2 and MgO: 24% off on average (our mark is 25%), and 5 are too large in size; the changes between them are 40% off (mark 50%), and 6 of 6 go the right way. This met our marks.", "r²SCAN+rVV10's surface energies with water, against 7 measured on powders: 62% off on average (our mark is 25%), and 0 are too large in size; the changes between them are 92% off (mark 50%), and 13 of 17 go the right way. This missed our marks.", "The crystals' ionisation energies in HSE06, one-shot or self-consistent, against 9 from photoemission on oxides and GaN: 7% off on average (our mark is 10%), and 3 are too large in size; the changes between them are 71% off (mark 50%), and 24 of 27 go the right way. This missed our marks.", "A search with twice the effort, from another seed, found a lower form, by over 0.02 J/m², in 3 of 34 films with an ending or moved ions that keep their phase. The largest gain was 0.09 J/m², or 8% of their mean surface energy.", "The records give the forms so found, but a film with no such start may have missed as much.", "With hydrogen on the faces, the levels depend on which of several nearly tied arrangements is lowest. In 33 of our first 94 watered films with several forms, those within 0.1 eV of each other differed by over 0.5 eV in the vacuum's step, and by up to 1.9 eV, or 30% of an ionisation energy.", "In PBEsol, Quantum ESPRESSO's energies for each area differ from VASP's by 1.1% on average, in 82 of our bare films.", "On average over the 83 of our bare TiO2 films that had both, one-shot HSE06 differs from self-consistent HSE06 by 1.2% in the energy for each area, -0.04 eV (-0.4%) in the ionisation energy and +0.40 eV (+10.1%) in the gap.", "All these functionals put the anatase, brookite and α-PbO₂-type crystals under rutile, but calorimetry has the first two 27 and 7 meV per cation over it (Ranade et al., 2002), so comparisons of TiO2's phases are biased against rutile."], "thickness_at_the_crystal's_density_nm": 1.38, "r²SCAN+rVV10_phase": "Of the 72 bonds that its middle has as cut, it has broken 0, and it has made 0 new. As vectors they lie 0.08 Å from the crystal's. The coordination there is 5.9. So it keeps its phase.", "energies": {"about": "The film's energy over that of its crystal and the gases, for the area of its two faces, so it's their mean. The cell takes up 6 NH3, as free molecules at 0 K.", "surface_energy_J_per_m2": {"r²SCAN+rVV10": 0.124, "r²SCAN": 0.05, "PBEsol": -0.056, "LDA": -0.177, "one-shot HSE06": 0.059}, "the_compound's_usual_phase": "rutile (P4₂/mnm)", "the_film's_energy_over_that_phase's_crystal_and_the_gases_meV_per_cation": {"r²SCAN+rVV10": 34.9, "r²SCAN": 14.1, "PBEsol": -15.7, "LDA": -49.9, "one-shot HSE06": 16.6}, "coverage": "5.55 × (NH3 taken up) per nm²", "energy_of_the_change_from_the_bare_film_eV": {"for": "each (NH3 taken up)", "r²SCAN+rVV10": -1.17, "r²SCAN": -0.979, "PBEsol": -0.978, "LDA": -1.407, "one-shot HSE06": -0.78, "methods_agree_on_the_sign": "yes"}}, "r²SCAN+rVV10_stress": {"about": "The film's stress beyond its crystal's, as the mean of its two faces. It's positive where a face would shrink, and x is along the cell's first axis.", "surface_stress_N_per_m": {"xx": 0.49, "yy": -1.64, "xy": 0.0}}, "levels_eV": {"the_top's_vacuum_over_the_bottom's": {"r²SCAN+rVV10": 0.01, "r²SCAN": 0.01, "PBEsol": 0.01, "LDA": 0.01}, "about_the_edges": "Against the vacuum beside each face. The film's own edges are its last filled and first empty levels, wherever in the film they lie. The crystal's edges are those of the bulk, placed by the mean potential at the middle layers' cations, so they leave out surface states and confinement.", "the_film's_own_edges": {"r²SCAN+rVV10": {"top": {"ionisation_energy": 5.01, "electron_affinity": 2.49}, "bottom": {"ionisation_energy": 5.01, "electron_affinity": 2.49}, "gap": 2.52}, "one-shot HSE06": {"top": {"ionisation_energy": 5.71, "electron_affinity": 1.58}, "bottom": {"ionisation_energy": 5.7, "electron_affinity": 1.57}, "gap": 4.13}}, "the_crystal's_edges": {"r²SCAN+rVV10": {"top": {"ionisation_energy": 4.84, "electron_affinity": 2.64}, "bottom": {"ionisation_energy": 4.84, "electron_affinity": 2.63}, "gap": 2.2}, "one-shot HSE06": {"top": {"ionisation_energy": 5.53, "electron_affinity": 1.71}, "bottom": {"ionisation_energy": 5.52, "electron_affinity": 1.71}, "gap": 3.81}}, "change_in_the_crystal's_ionisation_energy_from_the_bare_film_as_the_faces'_mean": {"r²SCAN+rVV10": -2.84, "one-shot HSE06": -2.85, "methods_agree_on_the_sign": "yes"}}, "r²SCAN+rVV10_structure": {"about": "Coordinations are Hoppe's effective ones, with their weighted bond lengths. An anion's charge is Bader's, with its hydrogens'. A face's anions are those down to 1.2 Å under its outer layer of cations.", "space_group_within_0.05_A": "P1", "its_cut_leaves_two_like_faces": true, "the_crystal": {"coordination": 6.0, "bond_A": 1.954, "bader_charge_e": 2.37, "anions": ["16 O on 3 cations at 1.95 Å, -1.18 e"]}, "layers_of_cations_from_the_top": {"coordination": [5.2, 5.8, 5.9, 5.9, 5.8, 5.2], "bond_A": [1.931, 1.945, 1.951, 1.951, 1.945, 1.931], "bader_charge_e": [2.3, 2.36, 2.36, 2.36, 2.36, 2.3]}, "spacings_between_them_A": [2.26, 2.329, 2.274, 2.33, 2.26], "their_changes_from_the_crystal's_percent": [-1.4, 1.6, -0.8, 1.6, -1.4], "each_face's_anions_and_any_foreign_ones_inside": {"top": ["3 NH3 on 1 cation at 2.26 Å, +0.07 e", "4 O on 2 cations at 1.87 Å, -1.14 e", "4 O on 3 cations at 1.98 Å, -1.20 e"], "bottom": ["3 NH3 on 1 cation at 2.26 Å, +0.07 e", "4 O on 2 cations at 1.87 Å, -1.14 e", "4 O on 3 cations at 1.98 Å, -1.20 e"]}, "cell_A": [[5.901, 0.0, 0.0], [0.0, 9.168, 0.0], [0.0, 0.0, 30.6]], "fractional_positions": {"H": "0.2496 0.3581 0.7710; 0.2499 0.8910 0.7688; 0.8874 0.8645 0.7656; 0.6125 0.8647 0.7656; 0.7502 0.0063 0.7447; 0.3874 0.4815 0.7410; 0.1127 0.4816 0.7410; 0.3848 0.9934 0.7327; 0.1152 0.9933 0.7326; 0.3648 0.7436 0.2670; 0.6344 0.7440 0.2669; 0.6368 0.2318 0.2591; 0.3623 0.2318 0.2591; 0.9989 0.7568 0.2549; 0.8622 0.6145 0.2342; 0.1371 0.6152 0.2341; 0.4998 0.6408 0.2309; 0.4996 0.1088 0.2290", "N": "0.7500 0.8956 0.7482; 0.2500 0.4138 0.7424; 0.2501 0.9247 0.7372; 0.4998 0.6751 0.2624; 0.4996 0.1640 0.2577; 0.9996 0.6461 0.2515", "O": "0.5077 0.1787 0.7178; 0.9926 0.1787 0.7178; 0.4977 0.6658 0.7173; 0.0026 0.6659 0.7173; 0.9957 0.8648 0.6607; 0.5046 0.8648 0.6606; 0.5016 0.3693 0.6606; 0.9987 0.3693 0.6606; 0.2503 0.1076 0.6426; 0.7503 0.6102 0.6409; 0.7503 0.1086 0.6406; 0.2501 0.6110 0.6404; 0.2501 0.9060 0.5844; 0.2503 0.4069 0.5841; 0.7504 0.9070 0.5841; 0.7502 0.4072 0.5840; 0.0007 0.1569 0.5666; 0.5000 0.1571 0.5666; 0.5004 0.6584 0.5660; 0.0001 0.6583 0.5660; 0.5002 0.3554 0.5088; 0.0003 0.3555 0.5087; 0.4996 0.8563 0.5084; 0.0007 0.8562 0.5084; 0.7500 0.1058 0.4913; 0.7496 0.6060 0.4913; 0.2507 0.6059 0.4913; 0.2501 0.1058 0.4913; 0.2501 0.4079 0.4339; 0.7502 0.4077 0.4338; 0.7498 0.9077 0.4333; 0.2505 0.9079 0.4332; 0.0001 0.6569 0.4158; 0.9999 0.1577 0.4157; 0.5001 0.1573 0.4156; 0.5000 0.6559 0.4156; 0.9999 0.8588 0.3594; 0.5000 0.3612 0.3593; 0.9999 0.3606 0.3588; 0.5001 0.8580 0.3574; 0.7542 0.6154 0.3392; 0.2456 0.6155 0.3392; 0.2482 0.1193 0.3392; 0.7517 0.1194 0.3391; 0.7475 0.4168 0.2826; 0.2524 0.4169 0.2826; 0.7574 0.9285 0.2821; 0.2424 0.9282 0.2820", "Ti": "0.2503 0.2524 0.6888; 0.2503 0.7435 0.6881; 0.7499 0.7408 0.6881; 0.7501 0.2427 0.6832; 0.0041 0.9944 0.6139; 0.4968 0.9948 0.6137; 0.0013 0.5011 0.6127; 0.4999 0.5011 0.6125; 0.7516 0.2469 0.5377; 0.2497 0.2472 0.5374; 0.7508 0.7521 0.5371; 0.2504 0.7486 0.5361; 0.5015 0.4964 0.4640; 0.9994 0.4990 0.4630; 0.5008 0.0000 0.4623; 0.0005 0.9997 0.4618; 0.2511 0.2518 0.3869; 0.7496 0.2511 0.3867; 0.2535 0.7447 0.3865; 0.7466 0.7447 0.3864; 0.0000 0.9921 0.3166; 0.0000 0.4922 0.3117; 0.5000 0.4949 0.3116; 0.4995 0.0015 0.3112"}}, "run_times": ["a crystal's r²SCAN+rVV10 relaxation in VASP, with steps from PET-MAD (6 atoms): 218 s on 8 vCPUs (AMD EPYC).", "a search of the faces with the learned potential PET-MAD, 5 runs (18 to 96 atoms): 155 to 962 s each on 16 vCPUs (AMD EPYC, Intel Xeon).", "a film's r²SCAN+rVV10 relaxation in VASP, with steps from PET-MAD (18 atoms): 491 s on 8 vCPUs (Intel Xeon).", "a film's r²SCAN+rVV10 relaxation in VASP, with steps from PET-MAD, 7 runs (96 atoms): 1,080 to 2,344 s each on 32 vCPUs (AMD EPYC, Intel Xeon).", "relaxations with the learned potential PET-MAD (96 atoms): 61 s on 8 vCPUs (AMD EPYC).", "a film's single points in VASP, in r²SCAN+rVV10, r²SCAN, PBEsol and the LDA, with Bader's charges by critic2 (96 atoms): 2,971 s on 32 vCPUs (AMD EPYC).", "a film's one-shot HSE06 single point in VASP, after one in r²SCAN+rVV10 (96 atoms): 2,319 s on 32 vCPUs (Intel Xeon).", "a crystal's single points in VASP, in r²SCAN+rVV10, r²SCAN, PBEsol and the LDA, with Bader's charges by critic2, 3 runs (6 to 24 atoms): 78 to 435 s each on 8 vCPUs (AMD EPYC, Intel Xeon).", "a crystal's one-shot HSE06 single point in VASP, after one in r²SCAN+rVV10 (24 atoms): 330 s on 16 vCPUs (Intel Xeon).", "a crystal's one-shot HSE06 single point in VASP, after one in r²SCAN+rVV10, 2 runs (6 atoms): 182 to 351 s each on 8 vCPUs (AMD EPYC).", "a film's single points in VASP, in r²SCAN+rVV10, r²SCAN, PBEsol and the LDA, with Bader's charges by critic2 (18 atoms): 339 s on 8 vCPUs (AMD EPYC).", "a film's one-shot HSE06 single point in VASP, after one in r²SCAN+rVV10 (18 atoms): 301 s on 16 vCPUs (AMD EPYC).", "a film's HSE06 single point in VASP, after one in r²SCAN+rVV10 (18 atoms): 3,705 s on 32 vCPUs (AMD EPYC).", "a crystal's HSE06 single point in VASP, after one in r²SCAN+rVV10 (6 atoms): 1,736 s on 16 vCPUs (AMD EPYC).", "a molecule's r²SCAN+rVV10 relaxation in VASP, and its single points in the other functionals (4 atoms): 344 s on 16 vCPUs (Intel Xeon)."]}